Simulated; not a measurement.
{"film": "amorphous Ga–Zn oxide (Ga:Zn = 2:1)", "defect": "one H in an oxygen vacancy", "method": "Plane-wave PAW DFT in VASP 6.6.1, with the potentials In_d, Ga_d_GW, Zn, O and H, at 450 eV, in a periodic amorphous cell of about 72 metal atoms, made self-consistent at the one k-point (¼, ¼, ¼). Each run begins with a rough one in PBEsol, which in a charged cell gives a BRMIX warning, as it starts from neutral atoms. Every run is a single point at a structure that r²SCAN relaxed in our DFT code, in a cell that a learned potential had quenched. A defect's structure is a minimum from a search about one site. It needn't be the lowest there, nor its charge the stable one. The cell has one defect for about 100 O, and a uniform background cancels any charge. Its O are matched to the perfect film's by the least movement, which also names any vacant site, and a distance from the defect is from the nearest of that site and its H. r²SCAN and LAK are meta-GGAs, and HSE06 is a screened hybrid. A quadrupole coupling, as NMR sees it, is C_Q = eQV_zz/h, where V_zz is the largest principal value in size of the electric field gradient at the nucleus, with the atoms at rest and no spin. η is that tensor's asymmetry, from 0 to 1, and near 1 the sign of C_Q means little. Q is 2.85783 for ²H, −25.58 for ¹⁷O, 772 for ¹¹⁵In, 107 for ⁷¹Ga and 122 for ⁶⁷Zn, in mb (Pyykkö, Mol. Phys. 116, 1328, 2018), the last good to 8%. The cores are frozen, so their polarisation is left out. The atoms described are any H, any hydroxyl's O, the nearest metal to any H on metal and, where electrons are trapped, the nearby metal or pair of metals whose spheres gain most s electrons in r²SCAN. Beside an H, those must also match the metals that hold the electrons in our DFT code. If that leaves no O or no metal, the most changed one is added, which is that within 4 Å whose 1s level the defect moves most, up or down. In, Ga and Zn count as bonded to O within 2.65, 2.35 and 2.5 Å, and to H within 2.45, 2.2 and 2.25, and H to O within 1.3.", "film's_making": "The film is modelled by 8 cubic, periodic and stoichiometric cells of 168 atoms, with no surface and no hydrogen of their own. A learned potential cooled each from a melt, at 10 K/ps from 1,900 to 700 K, at no pressure. r²SCAN relaxed the cells to zero pressure, though a cube keeps a shear stress of about 1 GPa, and aged them: it put a vacancy (neutral, and +2) or a proton at each O, or a hydride beside each metal atom, relaxed, undid that and relaxed again, and kept any form that was over 0.04 eV lower with no O–O or metal–metal bond. A wider search can still find lower ones. A sputtered or ALD film isn't made so, and its structure may differ.", "known_errors": "Against PySCF's r²SCAN with all electrons in 11 small molecules, the gradients at In, Ga and Zn were on average 10 to 12% too small with the usual potentials, and 2 to 4% with semicore ones, which free the next s and p shells. With either they were about 4% too small at O, and 3% too large at H. In four cells of amorphous InGaZnO₄, semicore potentials raised In's by 10%, Ga's by 9% and Zn's by 4%. No value here is corrected for that. In five defects' cells with the usual potentials, a cutoff of 600 eV or four k-points moved an element's in r²SCAN by under 1% on average. No larger cell was tried, and no second code has repeated a film.", "lab_check": "Against seven measured couplings of Zn, Ga and O in crystalline oxides and hydroxides, r²SCAN's median miss was 20%, which misses our bar of 15%, LAK's 20% and HSE06's 18%. r²SCAN's were 20 to 26% too small at three Ga, 43% at the one Zn, and up to 17% too large at three O. With semicore potentials, which we tried afterwards, its median miss was 18%. We found none at In or H, or in a film.", "series": "Quadrupole couplings: single H atoms in oxygen vacancies in amorphous Ga–Zn oxide (Ga:Zn = 2:1)", "cell": {"name": "cell 1, site 127", "atoms_with_no_defect": "Ga48 Zn24 O96", "side_Å": 12.83, "film's_density_g/cm³": 5.08}, "charge": "+1", "hydrogen_is": "H on metal", "metals_about_the_vacant_site_in_the_perfect_film": "Ga2Zn", "atoms_within_4_Å_of_the_defect_or_described_below,_by_their_numbers_in_this_cell,_xyz_in_Å": "the vacant site: 0.24 0.52 -0.19; H 167: 0.00 0.00 0.00; Ga 28: -1.06 0.57 1.01; Zn 66: 0.99 -0.92 -1.30; O 125: 2.25 0.51 -1.24; Ga 7: 2.13 2.14 -0.53; O 150: -1.20 -1.40 -1.85; O 73: -1.33 2.43 0.77; O 80: 1.56 -0.98 2.02; O 163: -2.82 0.12 0.54; O 81: 0.76 3.13 -1.29; O 161: -0.63 0.76 2.77; O 88: -1.13 -2.55 1.00; Zn 63: -0.94 2.24 -2.44; O 137: 1.91 -2.36 -0.45; Ga 8: -2.76 -0.40 -1.29; O 157: -2.39 1.40 -1.63; Ga 38: 0.39 -2.43 2.03; Ga 29: -1.74 -2.86 -0.67; O 130: 2.51 2.85 1.12; Ga 14: 2.90 -1.74 0.97; Zn 56: -0.34 4.08 0.15; O 110: 1.14 -1.38 -3.21; Ga 43: -3.10 2.35 -0.03; Ga 33: -0.55 2.65 2.89; O 108: 0.45 2.27 -3.73", "nuclei": [{"nucleus": "²H of atom 167", "is": "an H on metal", "neighbours_(and_how_many_O_each_metal_has)": "Ga at 1.57 Å (3 O), Zn at 1.88 Å (4 O); nearest O at 2.61 and 2.62 Å", "C_Q_MHz": {"r²SCAN": 0.095, "LAK": 0.099, "HSE06": 0.098}, "η": {"r²SCAN": 0.04, "LAK": 0.04, "HSE06": 0.04}}, {"nucleus": "¹⁷O of atom 125", "is": "the most changed O within 4 Å", "neighbours_(and_how_many_O_each_metal_has)": "Ga at 1.78 Å (4 O), Zn at 1.91 Å (4 O), Zn at 1.93 Å (4 O)", "from_the_defect_Å": 2.27, "in_the_perfect_film": "Ga at 1.82 Å (4 O), Zn at 1.88 Å (4 O), Zn at 1.97 Å (4 O)", "moved_from_there_Å": 0.4, "in_the_perfect_film_in_r²SCAN": {"C_Q_MHz": -3.61, "η": 0.9}, "C_Q_MHz": {"r²SCAN": 4.98, "LAK": 4.67, "HSE06": 5.14}, "η": {"r²SCAN": 0.52, "LAK": 0.55, "HSE06": 0.53}}, {"nucleus": "⁷¹Ga of atom 28", "is": "the nearest metal to an H on metal", "neighbours": "O at 1.82, 1.87 and 1.89 Å; H at 1.57 Å; nearest metal Ga at 2.85 Å", "from_the_defect_Å": 1.57, "in_the_perfect_film": "O at 1.81, 1.83, 1.85 and 1.89 Å; nearest metal Ga at 2.84 Å", "moved_from_there_Å": 0.14, "in_the_perfect_film_in_r²SCAN": {"C_Q_MHz": 17.2, "η": 0.33}, "C_Q_MHz": {"r²SCAN": 21.2, "LAK": 21.1, "HSE06": 21.7}, "η": {"r²SCAN": 0.7, "LAK": 0.7, "HSE06": 0.69}}], "other_atoms_within_4_Å": {"columns": "the atom (and its neighbours), its distance from the defect in Å, C_Q in MHz in the perfect film in r²SCAN, the same here in r²SCAN, LAK and HSE06, and η here in r²SCAN", "rows": ["Zn 66 (4 O and 1 H, was 4 O) 1.88 18.8 16.5 16.6 16.7 0.40", "Ga 7 (4 O) 2.51 15.5 42.3 42.6 43.8 0.59", "O 150 (Ga3Zn, was Ga3) 2.61 5.17 3.21 3.09 3.33 0.56", "O 73 (Ga3Zn, was Ga2Zn) 2.65 3.79 3.04 2.89 3.18 0.66", "O 80 (Ga2Zn) 2.74 5.17 4.84 4.59 4.94 0.39", "O 163 (Ga3Zn, was Ga2Zn) 2.88 4.44 -2.38 -2.25 -2.46 0.87", "O 81 (Ga2Zn2) 2.88 3.33 4.34 4.10 4.48 0.13", "O 161 (Ga2Zn) 2.94 6.16 6.00 5.60 6.19 0.19", "O 88 (Ga2Zn) 2.96 -5.34 4.94 4.66 5.07 0.96", "Zn 63 (4 O) 3.07 -28.4 -34.5 -34.6 -36.3 0.90", "O 137 (GaZn2) 3.07 4.82 5.15 4.89 5.28 0.32", "Ga 8 (5 O, was 4 O) 3.07 16.3 13.7 13.6 14.0 0.69", "O 157 (Ga2Zn) 3.13 4.92 5.28 5.00 5.38 0.19", "Ga 38 (4 O) 3.19 -15.6 -15.2 -15.2 -15.8 0.07", "Ga 29 (4 O) 3.41 16.2 22.0 22.2 22.9 0.40", "O 130 (Ga2Zn) 3.50 5.44 4.60 4.31 4.76 0.74", "Ga 14 (4 O) 3.52 17.2 18.5 18.6 19.1 0.68", "Zn 56 (4 O) 3.62 -25.1 26.3 26.8 26.8 0.89", "O 110 (Ga2Zn) 3.68 5.21 5.01 4.66 5.21 0.85", "Ga 43 (6 O, was 5 O) 3.81 15.3 16.9 17.0 17.3 0.34", "Ga 33 (5 O, was 4 O) 3.83 -13.1 -13.2 -13.4 -13.8 0.18", "O 108 (Ga2Zn) 3.95 5.86 6.09 5.72 6.25 0.42"]}, "run_times": ["r²SCAN ground state, with core levels and field gradients, in VASP, 2 runs (168 atoms): 550 to 685 s each on 16 vCPUs (AMD EPYC, Intel Xeon).", "LAK ground state, with core levels and field gradients, in VASP (168 atoms): 846 s on 16 vCPUs (AMD EPYC).", "HSE06 ground state, with core levels and field gradients, in VASP (168 atoms): 3,273 s on 16 vCPUs (Intel Xeon)."]}